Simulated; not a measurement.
{"formula": "Ba4CuAu", "space_group": "P2_1/c", "property": "orbital make-up of the electronic states", "method": {"name": "r²SCAN, with Löwdin's projections of the states", "program": "our DFT code", "known_error": "In our tests on 61 crystals, our DFT code and VASP agreed within 0.05 eV on a centre and 1 point on a share nine times in ten, but another choice of orbitals often changes a share by 10 to 60% of itself, and typically moves a centre by 0.1 eV, or by 0.3 for an early metal's d and 0.7 for a metal's p."}, "notes": ["Our DFT code projects the states on free atoms' orbitals, made orthogonal by Löwdin's method, and our own script averages over energy, so counts and shares are approximate.", "A shell's centre is the mean energy of the middle 80% of its filled states, over all its element's atoms, and its marks are the means around their 10% and 90% points. Its count includes its share of the bonds, so a formally empty shell has one too.", "Energies are from the Fermi level, and states are counted down to −12 eV, or −17 for Ba 5p. A shell may have gaps between its marks, so its centre is a mean and needn't be a level. Weight in a distant band can pull a mark far out, and the centre too.", "Densities of states are of both spins, and are converged to about 5%, except beside narrow peaks and in dips. Those at the Fermi level are averaged over about 0.1 eV, so beside a steep edge they take in its tail.", "The rest of the states lies in shells that aren't named, such as most elements' outer s, or in no orbital, as between the atoms. Most metals' empty p shells aren't projected on, so their neighbours' counts and shares take in part of that weight.", "The empty d shell of Ba is projected on for the shares, and not for the counts.", "The d shell of Ba is wide enough to take in part of the neighbours' states, so its weight at the Fermi level can be too high.", "These states are calculated without spin–orbit coupling, which would split Au 5d and Ba 5p."], "values": {"filled_shells": {"Ba 5p": {"electrons_per_atom": 6.0, "centre_eV": -14.65, "lower_mark_eV": -14.8, "upper_mark_eV": -14.5}, "Cu 3d": {"electrons_per_atom": 9.9, "centre_eV": -3.01, "lower_mark_eV": -3.1, "upper_mark_eV": -3.0}, "Au 5d": {"electrons_per_atom": 9.8, "centre_eV": -4.9, "lower_mark_eV": -5.0, "upper_mark_eV": -4.8}}, "states_at_the_fermi_level_per_eV_per_atom": 0.89, "mean_states_per_eV_per_atom_in_ranges_from_the_fermi_level": {"−1.5 to 0 eV": 0.67, "−0.3 to 0 eV": 0.71, "0 to 0.3 eV": 0.93, "0 to 1.5 eV": 1.58}, "shares_at_the_fermi_level_percent": {"Ba 5d": 68, "Cu 3d": 1, "the rest": 31}, "states_at_the_fermi_level_per_eV_per_atom_of_its_element": {"Ba 5d": 0.91, "Cu 3d": 0.029, "Au 5d": 0.025}}, "structure": {"cell": {"a": 9.216, "b": 7.71, "c": 9.219, "beta": 116.99}, "sites": [["Ba", "4e", 0.1547, 0.2158, 0.3418], ["Ba", "4e", 0.3419, 0.7126, 0.6544], ["Cu", "2a", 0, 0, 0], ["Au", "2d", 0.5, 0, 0.5]], "relaxed_in": "r²SCAN", "starting_structure": "a calculated one from the Alexandria database"}, "ground_state": {"method": "r²SCAN", "program": "our DFT code", "energy_above_hull_meV_per_atom": 52, "magnetic_order": "none"}, "notes_on_the_results": {"notes": ["Within 1.5 eV of the Fermi level the density of states, per eV and atom and averaged over about 0.1 eV, is highest (2.93) at +0.55 eV. It stays above half of that from +0.38 to +0.93 eV. Unaveraged, it is under 0.002, as in a gap or a very light band, from about −2.63 to −1.43 eV."]}, "run_times": {"this_property": ["Our DFT code, r²SCAN single point with density of states, 2 runs (12 atoms, 5×5×5 k-mesh, 576-point k-mesh for the density of states): 72 to 77 s each on 16 vCPUs (AMD EPYC).", "Of these, the runs added for the analysis of the shells (methods run: r²SCAN) used 21 vCPU-minutes.", "Of these, the runs added for the analysis of the Fermi level (methods run: r²SCAN) used 19 vCPU-minutes.", "A calculation may also rest on runs that weren't added for it."]}}